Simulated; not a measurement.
{"formula": "La2HgGe2", "space_group": "P4/mbm", "property": "orbital make-up of the electronic states", "method": {"name": "r²SCAN, with Löwdin's projections of the states", "program": "our DFT code", "known_error": "In our tests on 61 crystals, our DFT code and VASP agreed within 0.05 eV on a centre and 1 point on a share nine times in ten, but another choice of orbitals often changes a share by 10 to 60% of itself, and typically moves a centre by 0.1 eV, or by 0.3 for an early metal's d and 0.7 for a metal's p."}, "notes": ["Our DFT code projects the states on free atoms' orbitals, made orthogonal by Löwdin's method, and our own script averages over energy, so counts and shares are approximate.", "A shell's centre is the mean energy of the middle 80% of its filled states, over all its element's atoms, and its marks are the means around their 10% and 90% points. Its count includes its share of the bonds, so a formally empty shell has one too.", "Energies are from the Fermi level, and states are counted down to −12 eV, or −17 for La 5d, Hg 5d, Ge 4s and Ge 4p. A shell may have gaps between its marks, so its centre is a mean and needn't be a level. Weight in a distant band can pull a mark far out, and the centre too.", "Densities of states are of both spins, and are converged to about 5%, except beside narrow peaks and in dips. Those at the Fermi level are averaged over about 0.1 eV, so beside a steep edge they take in its tail.", "The rest of the states lies in shells that aren't named, such as most elements' outer s, or in no orbital, as between the atoms. Most metals' empty p shells aren't projected on, so their neighbours' counts and shares take in part of that weight.", "The d shell of La is wide enough to take in part of the neighbours' states, so its weight in the filled states and at the Fermi level can be too high.", "The f shell of La is empty in the free atom, so its count is mixed in from other states, and its weight in the filled states and at the Fermi level depends much on the projection.", "These states are calculated without spin–orbit coupling, which would split Hg 5d."], "structure": {"cell": {"a": 7.779, "c": 4.358}, "sites": [["La", "4g", 0.1828, 0.6828, 0], ["Hg", "2b", 0, 0, 0.5], ["Ge", "4h", 0.3866, 0.8866, 0.5]], "relaxed_in": "r²SCAN", "starting_structure": "a calculated one from the Alexandria database"}, "values": {"filled_shells": {"La 5d": {"electrons_per_atom": 2.2, "centre_eV": -2.12, "lower_mark_eV": -7.3, "upper_mark_eV": -0.4}, "La 4f": {"electrons_per_atom": 0.2, "centre_eV": -1.48, "lower_mark_eV": -5.3, "upper_mark_eV": -0.3}, "Hg 5d": {"electrons_per_atom": 9.9, "centre_eV": -7.3, "lower_mark_eV": -7.6, "upper_mark_eV": -6.9}, "Ge 4s": {"electrons_per_atom": 1.4, "centre_eV": -8.16, "lower_mark_eV": -9.7, "upper_mark_eV": -4.5}, "Ge 4p": {"electrons_per_atom": 2.9, "centre_eV": -2.12, "lower_mark_eV": -5.6, "upper_mark_eV": -0.7}}, "states_at_the_fermi_level_per_eV_per_atom": 0.51, "mean_states_per_eV_per_atom_in_ranges_from_the_fermi_level": {"−1.5 to 0 eV": 0.66, "−0.3 to 0 eV": 0.42, "0 to 0.3 eV": 0.5, "0 to 1.5 eV": 0.55}, "shares_at_the_fermi_level_percent": {"La 5d": 52, "Ge 4p": 22, "La 4f": 6, "Ge 4s": 2, "Hg 5d": 1, "the rest": 17}, "states_at_the_fermi_level_per_eV_per_atom_of_its_element": {"La 5d": 0.66, "La 4f": 0.072, "Hg 5d": 0.026, "Ge 4s": 0.03, "Ge 4p": 0.29}}, "ground_state": {"method": "r²SCAN", "program": "our DFT code", "energy_above_hull_meV_per_atom": 0, "magnetic_order": "none"}, "notes_on_the_results": {"notes": ["Within 1.5 eV of the Fermi level the density of states, per eV and atom and averaged over about 0.1 eV, is highest (1.12) at the upper end of that range. Within 1.5 eV of the Fermi level it is lowest (0.29) at +0.75 eV."]}, "run_times": {"this_property": ["Our DFT code, r²SCAN single point with density of states (10 atoms, 200 k-points, 1,215-point k-mesh for the density of states): 27 s on 16 vCPUs (Intel Xeon)."]}}